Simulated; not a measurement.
{"formula": "VSbS3", "space_group": "Pnma", "property": "a calculation that gave no result", "of": {"calculation": "magnetocrystalline anisotropy", "settings": {"functional": "r2SCAN", "self-consistent": false}}, "method": {"name": "magnetocrystalline anisotropy, for the crystal as relaxed in r²SCAN+rVV10", "program": "dft"}, "notes": ["The remaining notes are on the crystal's structure and ground state.", "Without a U, the gap in r²SCAN+rVV10 of a compound with moments on an open d shell can be several times too narrow.", "r²SCAN+rVV10 can choose the wrong magnetic order, or give one to a crystal that really has none."], "structure": {"cell": {"a": 8.423, "b": 3.649, "c": 13.388}, "sites": [["V", "4c", 0.1339, 0.25, 0.0393], ["Sb", "4c", 0.0236, 0.25, 0.6518], ["S", "4c", 0.0134, 0.25, 0.8862], ["S", "4c", 0.175, 0.25, 0.4904], ["S", "4c", 0.285, 0.25, 0.2016]], "relaxed_in": "r²SCAN+rVV10", "starting_structure": "a calculated one from the Alexandria database"}, "ground_state": {"method": "r²SCAN+rVV10", "program": "dft", "energy_above_hull_meV_per_atom": 0, "magnetic_order": "ferromagnetic"}, "notes_on_the_results": {"notes": ["The anisotropy is not settled, since the spins' response to spin–orbit coupling comes out unstable. An unstable response may be the method's fault, or the calculated collinear order may be no minimum."]}, "run_times": {"this_calculation": ["r²SCAN single point with force-theorem magnetic anisotropy, stopped by an error, 3 runs (20 atoms, 32 k-points, spin-polarised): 51 to 87 s each on 16 vCPUs (AMD EPYC), summing to 3.7 min."]}}